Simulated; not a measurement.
{"formula": "Ag2SbAsSe4", "space_group": "Imma", "property": "band gap", "method": {"name": "HSE06, without phonons or spin–orbit coupling, but for the values that name the coupling", "program": "dft", "known_error": "In our tests HSE06 closed several narrow gaps, of up to 0.3 eV, and an optical one of 0.75 eV. A zero can also be false where the real crystal has a lower symmetry."}, "notes": ["The calculation keeps the crystal's symmetry, so it could miss a gap that needs orbitals or charges to order, or atoms to pair.", "The remaining notes are on the crystal's structure and ground state.", "r²SCAN puts Cu's and Ag's filled d levels too high, so such a compound's gap is typically 0.6 to 1.1 eV too narrow, and can close."], "structure": {"cell": {"a": 7.935, "b": 8.087, "c": 11.296}, "sites": [["Ag", "4a", 0, 0, 0], ["Ag", "4c", 0.25, 0.25, 0.25], ["Sb", "4b", 0, 0, 0.5], ["As", "4d", 0.25, 0.25, 0.75], ["Se", "8h", 0, 0.0113, 0.7529], ["Se", "8i", 0.2449, 0.25, 0.9953]], "relaxed_in": "r²SCAN", "starting_structure": "a calculated one from the Alexandria database"}, "values": {"band_gap_eV": 0.0, "band_gap_with_spin_orbit_eV": 0.0}, "ground_state": {"method": "r²SCAN", "program": "dft", "energy_above_hull_meV_per_atom": 61, "band_gap_eV": 0.0, "band_gap_with_spin_orbit_eV": 0.0, "magnetic_order": "none"}, "notes_on_the_results": {"notes": ["The bands touch, cross or nearly do, so any gap is under 0.05 eV.", "The band edges aren't followed once the gap has closed, so how far the bands overlap or have crossed is unknown.", "When HSE06 is made self-consistent with spin–orbit coupling, any gap is still under 0.05 eV."]}, "run_times": {"this_property": ["HSE06 single point with band energies (16 atoms, 48 k-points, bands at 10 k-points): 51 s on 16 vCPUs (AMD EPYC).", "HSE06 single point (16 atoms, 48 k-points): 28 s on 16 vCPUs (AMD EPYC).", "HSE06+SOC single point with band energies (16 atoms, 48 k-points, bands at 2 k-points): 10 min on 16 vCPUs (AMD EPYC).", "Together these used 3.1 vCPU-hours."]}}